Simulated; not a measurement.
{"reaction": "AlH2(OtBu) → AlH(OtBu) + H", "what": "Loss of H from (tert-butoxo)dihydridoaluminium as a radical, in the gas", "ligands": {"OtBu": "tert-butoxo"}, "about": "Each species is calculated as one uncharged molecule in vacuum, in its lowest form found, whatever its form in a real solid, liquid or vapour. Molecules are chosen to fill series, and some have never been made.", "series": ["Loss of H from MH2(OtBu) as a radical, in the gas", "Loss of X from Al(OtBu)X2 as a radical, in the gas", "Loss of H from AlH2Z as a radical, in the gas"], "method": {"program": "The DFT code, in Gaussian basis sets, with all electrons and scalar relativity (X2C).", "structures": "Shapes, conformers and spins were searched with the learned potential OrbMol-v2. The lowest few of each spin were then relaxed in PBE0-D3(BJ), which also gave the harmonic vibrations. That used x2c-TZVPPall on C and H, and the energies' basis on other atoms.", "energies": "Single points on those structures, each with a search for lower electronic states, in x2c-TZVPPall (quadruple zeta from K on) with added diffuse functions, and with no counterpoise correction. Open shells are unrestricted, and so is a singlet where that lowers it. Each species has the spin that is lowest in ωB97M-V, which is the main method. ωB97M(2) is a double hybrid.", "CCSD(T)": "On restricted Hartree–Fock orbitals, in x2c-TZVPPall, plus MP2's change on going to x2c-QZVPPall with added diffuse functions. Hf to Hg instead have cc-pwCVTZ-PP and cc-pwCVQZ-PP, with core potentials. The valence is correlated, with any shells just under it, and the rest is frozen. It isn't extrapolated to a complete basis.", "thermal_terms": "An ideal gas at 1 bar, of rigid rotors with PBE0-D3(BJ)'s unscaled harmonic vibrations. The entropy of modes under about 100 cm⁻¹ is damped by Grimme's formula. Only one conformer counts, so entropies and free energies of floppy molecules are rough. All the methods share these terms, and the spin–orbit shift.", "charges_and_bond_orders": "Intrinsic charges and spin populations come from the DFT code's own form of intrinsic atomic orbitals, and bond orders are Wiberg–Mayer indices in similar orbitals.", "spin_orbit_coupling": "Only degenerate radicals' first-order lowering is counted, from their PBE0 orbitals, or for a free atom from the DFT code's built-in PBE atom."}, "check_against_measurements": "This reaction counts as unchecked, as the check had too few cases like it. On 36 measured main-group bond enthalpies (nearly all to H, halogens or alkyls, and none of them to Ga or In), ωB97M-V is off by a mean of 10 kJ/mol (3.1%), and passes the marks that were set beforehand.", "check_of_the_search": "Of 139 random reactions that were searched again, with 2.5 times the effort and other random starts, 0 of 263 species and 2 of 32 saddles came out over 4 kJ/mol lower. The largest fall in a barrier was 41 kJ/mol (13%). The reaction enthalpies moved by a mean of 0.1 kJ/mol (0.04%). That leaves out 1 whose repeat hadn't ended.", "products_less_reactants": {"enthalpy_at_298_K_kJ_per_mol": {"ωB97M-V": 359.8, "PBE0-D3(BJ)": 331.4, "r²SCAN-D4": 334.7, "ωB97M(2)": 354.8, "CCSD(T)": 354.8}, "agreement": "The 5 values agree on its sign. They span 28 kJ/mol, or 8% of ωB97M-V's.", "its_parts_kJ_per_mol": {"ωB97M-V electronic energy": 375.1, "spin–orbit shift": 0.0, "PBE0-D3(BJ) zero-point energy": -20.9, "heating to 298 K": 5.6}, "PBE0-D3(BJ)_entropy_at_298_K_J_per_mol_K": 119, "ωB97M-V_Gibbs_energy_at_1_bar_kJ_per_mol": {"298 K": 324, "500 K": 300, "700 K": 275}, "D3(BJ)_dispersion's_part_of_PBE0's_value_kJ_per_mol": 0.3}, "the_broken_bond_in_PBE0-D3(BJ)": {"ligand": "H", "distances_Å": {"Al–H": 1.584}, "bond_order": 0.88, "relaxed_force_constant_N_per_m": 210, "ligand's_intrinsic_charge_e": -0.26, "ligand's_Bader_charge_e": -0.74, "electronic_energy_to_part_the_unrelaxed_fragments_kJ_per_mol": 347, "their_relaxation_afterwards_kJ_per_mol": {"the rest": -1, "the ligand": 0}}, "ceilings_on_the_rate": {"method": "A rough ceiling, as no path was searched: the equilibrium constant, times the rate at which the two products would rejoin if every collision of hard spheres 5 Å across did so, and at most kT/h. A barrier to rejoining, a change of spin or the need to line up makes the real rate lower, perhaps by powers of ten. It's the forward rate alone, in the high-pressure limit, so a small molecule at a reactor's pressure can be far slower, and a surface far faster. The rates aren't checked against measurements, and an error of 10 kJ/mol changes one 8-fold at 300 °C. The methods share their entropies, whose error can be tenfold too, and isn't in the spread.", "200 °C": {"log10_of_the_rate_per_s": {"ωB97M-V": -22.9, "PBE0-D3(BJ)": -19.7, "r²SCAN-D4": -20.1, "ωB97M(2)": -22.3, "CCSD(T)": -22.3}, "spread_across_methods_in_powers_of_ten": 3.1, "in_ωB97M-V": {"set_by": "the products' parting", "ΔH_kJ_per_mol": 362, "log10_of_the_prefactor_of_exp(−ΔH/RT)_per_s": 17.1}}, "300 °C": {"log10_of_the_rate_per_s": {"ωB97M-V": -15.9, "PBE0-D3(BJ)": -13.3, "r²SCAN-D4": -13.7, "ωB97M(2)": -15.5, "CCSD(T)": -15.5}, "spread_across_methods_in_powers_of_ten": 2.6, "in_ωB97M-V": {"set_by": "the products' parting", "ΔH_kJ_per_mol": 363, "log10_of_the_prefactor_of_exp(−ΔH/RT)_per_s": 17.1}}, "400 °C": {"log10_of_the_rate_per_s": {"ωB97M-V": -11.1, "PBE0-D3(BJ)": -8.9, "r²SCAN-D4": -9.1, "ωB97M(2)": -10.7, "CCSD(T)": -10.7}, "spread_across_methods_in_powers_of_ten": 2.2, "in_ωB97M-V": {"set_by": "the products' parting", "ΔH_kJ_per_mol": 363, "log10_of_the_prefactor_of_exp(−ΔH/RT)_per_s": 17.1}}}, "species": [{"species": "AlH2(OtBu)", "name": "(tert-butoxo)dihydridoaluminium", "formula": "C4H11AlO", "spin": "singlet", "starts_relaxed": {"by the learned potential": 32, "by DFT, until clearly higher": 2}, "in_PBE0-D3(BJ)": {"bonds_to_the_centre": [{"ligand": "H", "count": 2, "distances_Å": {"Al–H": 1.576}, "bond_order": 0.91, "relaxed_force_constant_N_per_m": 218, "ligand's_intrinsic_charge_e": -0.23}, {"ligand": "OtBu", "count": 1, "distances_Å": {"Al–O": 1.685}, "bond_order": 0.85, "relaxed_force_constant_N_per_m": 400, "ligand's_intrinsic_charge_e": -0.46}], "angles_degrees": {"H–Al–H": [124], "H–Al–O": [116, 121]}, "centre's_charge_e": {"intrinsic": 0.95, "Bader": 2.31}, "dipole_moment_D": 1.14, "highest_filled_level_eV": -7.82, "orbital_gap_eV": 6.83, "zero_point_energy_kJ_per_mol": 365.5, "entropy_at_298_K_J_per_mol_K": 374, "strongest_harmonic_infrared_bands_[cm⁻¹,km/mol]": [[612, 215], [780, 220], [1084, 186], [1237, 168], [1952, 186]], "atoms_Å": "Al 0.000 0.000 0.000; H -1.159 -0.334 -1.015; H -0.060 -0.346 1.545; C 3.314 1.855 -1.390; C 2.589 1.261 -0.193; C 3.396 0.112 0.398; C 2.342 2.331 0.862; O 1.348 0.768 -0.660; H 4.287 2.257 -1.101; H 3.466 1.091 -2.154; H 2.721 2.660 -1.826; H 3.543 -0.668 -0.351; H 2.874 -0.321 1.255; H 4.377 0.452 0.736; H 3.282 2.757 1.219; H 1.737 3.137 0.444; H 1.815 1.907 1.721"}}, {"species": "AlH(OtBu)", "name": "(tert-butoxo)hydridoaluminium", "formula": "C4H10AlO", "spin": "doublet", "⟨S²⟩_in_ωB97M-V": 0.752, "starts_relaxed": {"by the learned potential": 32, "by DFT, until clearly higher": 3}, "in_PBE0-D3(BJ)": {"bonds_to_the_centre": [{"ligand": "H", "count": 1, "distances_Å": {"Al–H": 1.605}, "bond_order": 0.92, "relaxed_force_constant_N_per_m": 183, "ligand's_intrinsic_charge_e": -0.21}, {"ligand": "OtBu", "count": 1, "distances_Å": {"Al–O": 1.69}, "bond_order": 0.9, "relaxed_force_constant_N_per_m": 371, "ligand's_intrinsic_charge_e": -0.45}], "angles_degrees": {"H–Al–O": [113]}, "centre's_charge_e": {"intrinsic": 0.67, "Bader": 1.53}, "centre's_intrinsic_spin_population": 0.8, "dipole_moment_D": 1.36, "highest_filled_level_eV": -5.42, "orbital_gap_eV": 3.33, "zero_point_energy_kJ_per_mol": 344.6, "entropy_at_298_K_J_per_mol_K": 379, "strongest_harmonic_infrared_bands_[cm⁻¹,km/mol]": [[564, 60], [1081, 158], [1237, 193], [1789, 213], [3136, 87]], "atoms_Å": "Al 0.000 0.000 0.000; H 0.977 -0.118 1.268; C -0.746 2.269 -2.562; C 0.385 1.251 -2.613; C 1.644 1.886 -3.185; C -0.026 0.045 -3.447; O 0.690 0.831 -1.300; H -0.983 2.644 -3.559; H -0.462 3.115 -1.933; H -1.648 1.814 -2.145; H 1.475 2.238 -4.205; H 2.459 1.161 -3.197; H 1.949 2.733 -2.570; H -0.236 0.333 -4.479; H 0.774 -0.699 -3.454; H -0.926 -0.416 -3.032"}}, {"species": "H", "name": "hydrogen atom", "formula": "H", "smiles": "[H]", "spin": "doublet", "⟨S²⟩_in_ωB97M-V": 0.75}], "run_times": ["search over shapes, conformers and spins, with the learned potential OrbMol-v2, 2 runs (16 to 17 atoms): 33 to 109 s each on 4 vCPUs (AMD EPYC, Intel Xeon).", "PBE0-D3(BJ) relaxations and vibrations, in the DFT code, 2 runs (16 to 17 atoms): 111 to 208 s each on 8 vCPUs (AMD EPYC).", "single points in four functionals, with PBE0's charges and bond orders, in the DFT code, 2 runs (16 to 17 atoms): 75 to 79 s each on 8 vCPUs (AMD EPYC).", "PBE0-D3(BJ) relaxations and vibrations, in the DFT code (1 atoms): 4 s on 4 vCPUs (Intel Xeon).", "single points in four functionals, with PBE0's charges and bond orders, in the DFT code (1 atoms): 7 s on 4 vCPUs (Intel Xeon).", "CCSD(T) in a triple-zeta basis, and MP2 in a quadruple-zeta one, in the DFT code, 2 runs (16 to 17 atoms): 80 to 447 s each on 16 vCPUs (AMD EPYC).", "CCSD(T) in a triple-zeta basis, and MP2 in a quadruple-zeta one, in the DFT code (1 atoms): 2 s on 4 vCPUs (AMD EPYC).", "PBE0-D3(BJ) single points of the two unrelaxed fragments, in the DFT code (16 atoms): 11 s on 4 vCPUs (AMD EPYC)."]}